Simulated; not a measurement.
{"formula": "Al2Mo3O12", "space_group": "Pbcn", "property": "Seebeck coefficient against doping and temperature", "of": {"carriers": "holes"}, "method": {"name": "Boltzmann equation at a constant relaxation time, on r²SCAN's bands with spin–orbit coupling", "program": "The DFT code and BoltzTraP2 26.3.1", "known_error": "In our only tests with gaps over 1 eV in r²SCAN, on three oxides and TiCoSb, whose gaps reach 2.2 eV, it fell short of all 14 measured coefficients, typically by a third. Our checks add no k-points between the lines that a note describes, so a value can occasionally be off by several times what they show, above all where many bands cross near an edge, as in a supercell."}, "notes": ["Each mass is that of one parabolic band with as many holes and the same conductivity or Seebeck coefficient.", "The values without an axis are for grains of all orientations side by side.", "While one sign of carrier conducts, the coefficient depends on how the relaxation time changes with energy, and not on its length. The second set of values has scattering in proportion to the density of states, which in doped crystals missed measurements by more, nearly always falling short, and sometimes had the wrong sign.", "Doping only moves the Fermi level in the static crystal's bands, which is crude at 10²¹ per cm³. Phonon drag and polarons are left out, and whether the crystal can be so doped or so heated isn't calculated.", "The remaining notes are on the crystal's structure and ground state.", "In a wide-gap oxide of Ti, V, Nb, Ta, Mo or W, the gap in r²SCAN is typically 0 to 15% below the measured edge of absorption, by our tests."], "caution": "Some of these results are doubtful; see the notes after them.", "structure": {"cell": {"a": 12.541, "b": 9.048, "c": 9.13}, "sites": [["Al", "8d", 0.1195, 0.2502, 0.0356], ["Mo", "4c", 0, 0.5242, 0.25], ["Mo", "8d", 0.1452, 0.1019, 0.3799], ["O", "8d", 0.0208, 0.1796, 0.4239], ["O", "8d", 0.0628, 0.3652, 0.8825], ["O", "8d", 0.0965, 0.4102, 0.1667], ["O", "8d", 0.1401, 0.0906, 0.9069], ["O", "8d", 0.1722, 0.1365, 0.1935], ["O", "8d", 0.2439, 0.1802, 0.4929]], "relaxed_in": "r²SCAN", "starting_structure": "a calculated one from the Materials Project"}, "values": {"net_doping_per_cm3": [1e+18, 1e+19, 1e+20, 1e+21], "seebeck_coefficient_microvolt_per_K": {"300 K": [678, 480, 287, 116], "600 K": [778, 580, 382, 193], "900 K": [833, 634, 436, 242]}, "seebeck_coefficient_with_scattering_by_density_of_states_microvolt_per_K": {"300 K": [591, 393, 201, 42], "600 K": [703, 505, 308, 121], "900 K": [769, 570, 373, 181]}, "seebeck_coefficient_by_axis_microvolt_per_K": {"a": {"300 K": [646, 449, 260, null], "600 K": [null, null, null, null], "900 K": [null, null, null, null]}, "b": {"300 K": [687, 489, 295, 113], "600 K": [776, 578, 380, 188], "900 K": [830, 631, 433, 239]}, "c": {"300 K": [686, 488, 294, 114], "600 K": [776, 578, 380, 189], "900 K": [827, 629, 431, 236]}}, "conductivity_over_relaxation_time_1e18_per_ohm_m_s": {"300 K": [0.006, 0.059, 0.57, 4.3], "600 K": [0.0031, 0.031, 0.3, 2.6], "900 K": [0.002, 0.02, 0.2, 1.8]}, "conductivity_over_relaxation_time_by_axis_1e18_per_ohm_m_s": {"a": {"300 K": [0.0039, 0.039, 0.35, null], "600 K": [null, null, null, null], "900 K": [null, null, null, null]}, "b": {"300 K": [0.0072, 0.072, 0.7, 5.6], "600 K": [0.0038, 0.038, 0.37, 3.2], "900 K": [0.0025, 0.025, 0.25, 2.2]}, "c": {"300 K": [0.0067, 0.067, 0.66, 5.2], "600 K": [0.0036, 0.036, 0.35, 3.0], "900 K": [0.0023, 0.023, 0.23, 2.1]}}, "fermi_level_below_the_valence_band_top_eV": {"300 K": [-0.14, -0.08, -0.02, 0.06], "600 K": [-0.36, -0.24, -0.12, 0.01], "900 K": [-0.6, -0.42, -0.24, -0.06]}, "conductivity_mass_in_electron_masses": {"300 K": [4.7, 4.7, 4.9, 6.5], "600 K": [9.1, 9.2, 9.3, 11], "900 K": [14, 14, 14, 15]}, "seebeck_mass_in_electron_masses": {"300 K": [4.2, 4.2, 4.3, 4.3], "600 K": [4.5, 4.5, 4.5, 4.5], "900 K": [4.6, 4.6, 4.6, 4.6]}, "highest_power_factor_over_relaxation_time_1e10_W_per_m_K2_s": {"300 K": 6.7, "600 K": 9.6, "900 K": 11}, "doping_at_that_power_factor_per_cm3": {"300 K": 5e+20, "600 K": 1e+21, "900 K": 1e+21}, "seebeck_coefficient_at_that_power_factor_microvolt_per_K": {"300 K": 170, "600 K": 193, "900 K": 242}, "gap_of_these_bands_eV": 4.22}, "ground_state": {"method": "r²SCAN", "program": "dft", "energy_above_hull_meV_per_atom": 0, "magnetic_order": "none"}, "notes_on_the_results": {"notes": ["The bands have a gap of 4.22 eV, against a gap of 4.22 eV without spin–orbit coupling.", "The sums count the calculated bands' states within 1.2 eV of the band edges, with BoltzTraP2's limit on the Fermi function's argument (fd._FD_XMAX) set to 60. For the second set, our script finds the mean squared velocity at each energy in bins of 0.005 meV, on up to eight randomly shifted k-meshes.", "BoltzTraP2 interpolated the bands from 126 k-points that symmetry leaves distinct, and misses further points near the edges by about 2 meV. The crystal's lattice planes lie up to 12.5 Å apart, so each k-point near a band edge was put on a line of 16 across the zone, at right angles to those planes. As a check, the sums were repeated with lines of half as many, and with a Fourier series that is smoother from one line to the next, each time with other random shifts. That changes the given tables of Seebeck coefficients and conductivities by 5% or less, with a coefficient's size taken as at least 86 μV/K and at most 500. Any that it changes by over 5%, or doesn't give, is null, as is an axis's coefficient wherever its conductivity is. So is any mass or power factor that rests on one, or itself changes by over 10%, or whose best doping isn't settled.", "The highest power factor is sought among the dopings of 10¹⁷ to 10²¹ per cm³ that give the coefficient the carriers' own sign, and leave the Fermi level within 0.5 eV of the gap. At 600 and 900 K it is still rising at one of those limits."]}, "run_times": {"this_property": ["r²SCAN+SOC single point with band energies (68 atoms, 8 k-points, bands at 12 k-points): 4 s on one H100 GPU.", "r²SCAN+SOC single point with band energies, 3 runs (68 atoms, 8 k-points): from 3.6 min (bands at 42 k-points) to 12 min (bands at 55 k-points) on 16 vCPUs, summing to 23 min.", "BoltzTraP2, band interpolation and Boltzmann transport, 3 runs (68 atoms, 68 bands): from 41 s (70 irreducible k-points) to 47 s (126 irreducible k-points) on 4 vCPUs (Intel Xeon), summing to 2.2 min.", "Together these used 6.3 vCPU-hours and 4 s of an H100."]}}